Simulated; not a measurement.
{"formula": "Mn2PtO6", "space_group": "P321", "property": "orbital make-up of the electronic states", "method": {"name": "r²SCAN+U (U = 1.7 eV on Mn), with Löwdin's projections of the states", "program": "our DFT code", "known_error": "In our tests on eleven compounds of Cr to Ni, VASP's U, which acts on other orbitals than our DFT code's, gave the d states 1 to 9 points more of the valence edge, in one made the lowest empty state another band's, and moved the d states' centre up by up to 0.4 eV and the anion's p down by up to 0.6 in the five where those were compared, while another choice of orbitals often changes a share by 10 to 60% of itself."}, "notes": ["Our DFT code projects the states on free atoms' orbitals, made orthogonal by Löwdin's method, and our own script averages over energy, so counts and shares are approximate.", "A shell's centre is the mean energy of the middle 80% of its filled states, over all its element's atoms, and its marks are the means around their 10% and 90% points. Its count includes its share of the bonds, so a formally empty shell has one too.", "What a shell has below the lowest energy that is counted, as in the 2s bands of N, O and F, is left out, so its count can be short.", "Energies are from the valence-band top, and states are counted down to −12 eV. A shell may have gaps between its marks, so its centre is a mean and needn't be a level. Weight in a distant band can pull a mark far out, and the centre too.", "The U lowers the filled states of the shell that it acts on and raises the empty ones, so these figures depend on its size.", "The shares of the highest filled and the lowest empty state are means over any states that are degenerate with them. Those within 0.3 eV can differ, since a flatter band nearby can outweigh that state.", "The rest of the states lies in shells that aren't named, such as most elements' outer s, or in no orbital, as between the atoms. Most metals' empty p shells aren't projected on, so their neighbours' counts and shares take in part of that weight.", "These states are calculated without spin–orbit coupling, which would split Pt 5d.", "The remaining notes are on the crystal's structure and ground state.", "In our tests on oxides, the gap in r²SCAN with a U missed measured ones by 0.5 eV on average, and was about as often too wide as too narrow.", "r²SCAN+U can choose the wrong magnetic order, or give one to a crystal that really has none."], "structure": {"cell": {"a": 8.405, "c": 4.26}, "sites": [["Mn", "3e", 0.3487, 0, 0], ["Mn", "3f", 0.6822, 0, 0.5], ["Pt", "1a", 0, 0, 0], ["Pt", "2d", "1/3", "2/3", 0.492], ["O", "6g", 0.1064, 0.231, 0.2404], ["O", "6g", 0.1029, 0.5662, 0.2469], ["O", "6g", 0.2198, 0.7836, 0.738]], "relaxed_in": "r²SCAN+U (U = 1.7 eV on Mn)", "starting_structure": "a calculated one from the Alexandria database"}, "values": {"filled_shells": {"Mn 3d": {"electrons_per_atom": 4.8, "centre_eV": -4.67, "lower_mark_eV": -7.0, "upper_mark_eV": -1.9}, "Pt 5d": {"electrons_per_atom": 7.5, "centre_eV": -4.27, "lower_mark_eV": -7.4, "upper_mark_eV": -0.6}, "O 2p": {"electrons_per_atom": 4.9, "centre_eV": -3.93, "lower_mark_eV": -7.1, "upper_mark_eV": -0.9}}, "shares_within_0.3_eV_of_the_valence_band_top_percent": {"O 2p": 65, "Pt 5d": 26, "Mn 3d": 7, "the rest": 2}, "shares_within_0.3_eV_of_the_conduction_band_bottom_percent": {"Mn 3d": 61, "O 2p": 24, "Pt 5d": 6, "the rest": 10}, "shares_of_the_highest_filled_state_percent": {"O 2p": 67, "Pt 5d": 28, "Mn 3d": 4, "the rest": 2}, "shares_of_the_lowest_empty_state_percent": {"Mn 3d": 64, "O 2p": 18, "Pt 5d": 7, "the rest": 11}}, "ground_state": {"method": "r²SCAN+U", "program": "our DFT code", "energy_above_hull_meV_per_atom": 69, "magnetic_order": "ferrimagnetic"}, "notes_on_the_results": {"notes": ["The remaining notes are on the crystal's structure and ground state.", "Its opposed Mn moments are equal, as in an antiferromagnet, and it counts as ferrimagnetic only because no symmetry relates their sites."]}, "run_times": {"this_property": ["Our DFT code, r²SCAN+U single point with density of states (27 atoms, 112 k-points, 832-point k-mesh for the density of states, spin-polarised): 2.2 min on 16 vCPUs (AMD EPYC)."]}}